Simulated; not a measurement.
{"formula": "(NO2)BF4", "space_group": "P2_1/c", "property": "Bader charges", "method": {"name": "r²SCAN+rVV10, with Bader's analysis of the density", "program": "our DFT code", "known_error": "In our tests on over 100 crystals, our DFT code's and VASP's mean charges of an element differed by 0.01 e in the median, and by about 0.3 e at most, in perchlorates, where our DFT code's match a calculation with all the electrons."}, "notes": ["A Bader charge is not an oxidation state: in a salt it's usually smaller, and in an alloy it also counts how the atoms share the space.", "Our own script averages the atoms' charges, and gives any maximum of the density on a bond between two like atoms of a non-metal or metalloid to those atoms.", "The remaining notes are on the crystal's structure and ground state.", "In a crystal of molecules, the gap in r²SCAN+rVV10 was typically 35 to 45% narrower than by G₀W₀ in our tests."], "structure": {"cell": {"a": 6.394, "b": 6.735, "c": 8.971, "beta": 102.97}, "sites": [["B", "4e", 0.2343, 0.1907, 0.4931], ["N", "4e", 0.2695, 0.7235, 0.2679], ["O", "4e", 0.1717, 0.6591, 0.3443], ["O", "4e", 0.3689, 0.7126, 0.6921], ["F", "4e", 0.0443, 0.2062, 0.9321], ["F", "4e", 0.2149, 0.0911, 0.6265], ["F", "4e", 0.276, 0.0545, 0.3852], ["F", "4e", 0.4037, 0.1728, 0.0295]], "relaxed_in": "r²SCAN+rVV10", "starting_structure": "a measured one from the Crystallography Open Database"}, "values": {"mean_charges_e": {"B": 2.52, "N": 1.07, "O": -0.09, "F": -0.85}, "mean_basin_volumes_Å3": {"B": 1.0, "N": 6.0, "O": 13.1, "F": 15.2}}, "ground_state": {"method": "r²SCAN+rVV10", "program": "our DFT code", "energy_above_hull_meV_per_atom": 0, "magnetic_order": "none"}, "run_times": {"this_property": ["Our DFT code, r²SCAN+rVV10 single point with Bader charges (32 atoms, 96 k-points): 13 s on 16 vCPUs (AMD EPYC)."]}}